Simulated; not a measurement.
{"formula": "WOCl4", "space_group": "I4", "property": "the optical frequencies, with the atoms that move in each", "method": {"name": "lattice dynamics at Γ, starting from the crystal as relaxed in revPBE+D3", "program": "our DFT code", "run_in": "revPBE+D3", "as_run": ["Our DFT code calculated the vibrations at Γ by perturbation theory in revPBE+D3, for the relaxed crystal."], "in_general": "The harmonic frequencies at the zone centre of the primitive cell are calculated in the ground state's own method and magnetic order, for a metal or an insulator. They leave out the longitudinal shift, anharmonicity and the rest of the zone, so they can't show that a crystal is stable. Against 15 or more crystals' measurements, r²SCAN's and HSE06's highest frequency was typically 2 or 3% off, more if soft. Our DFT code gives the force constants, or VASP the forces on displaced atoms, from which our own scripts take them. The scripts impose the crystal's symmetry and the acoustic sum rule, and find the modes."}, "notes": ["Our DFT code calculated the vibrations at Γ by perturbation theory in revPBE+D3, for the relaxed crystal."], "caution": "Some of these results are doubtful; see the notes after them.", "values": {"lowest_optical_vibration_at_Γ_in_cm⁻¹": 87, "highest_vibration_at_Γ_without_the_longitudinal_shift_in_cm⁻¹": 801}, "structure": {"cell": {"a": 8.398, "c": 3.944}, "sites": [["W", "2a", 0, 0, 0], ["O", "2a", 0, 0, 0.442], ["Cl", "8c", 0.0717, 0.7377, 0.9252]], "relaxed_in": "revPBE+D3", "starting_structure": "a measured one from the Crystallography Open Database"}, "notes_on_the_results": {"notes": ["Optical vibrations at Γ in cm⁻¹, each with the element that has the largest share of its kinetic energy: 87 (100% Cl), 114 (100% Cl), 129 (×2, 93% Cl), 144 (×2, 85% Cl), 162 (60% Cl), 217 (100% Cl), 320 (100% Cl), 326 (×2, 68% O), 356 (×2, 70% Cl), 388 (99% Cl), 801 (94% O). In a polar crystal these are the transverse frequencies.", "Each element's frequency in cm⁻¹, if one of its atoms moved in every primitive cell, all in step, with the other atoms held, as a root mean square over sites and directions: W 200, O 518 and Cl 224. That leaves out the forces between an atom and its own copies, the nearest 3.9 Å away, so an atom that moved alone could be far faster. The root mean square of all the frequencies at Γ, with the three acoustic ones as zero, is 291 cm⁻¹."], "on_the_method": {"caveats": ["D3's coefficients change steeply with this crystal's size, which may have given it a false cell, energy, modulus or magnetic order."]}}, "run_times": {"this_calculation": ["Our DFT code, revPBE+D3 DFPT Γ-point phonons with their ground state (6 atoms, 160 k-points): 25 s on 16 vCPUs (Intel Xeon)."]}}